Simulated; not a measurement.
{"formula": "Ba2SiO4", "space_group": "Pnma", "property": "relaxed structure and ground state", "method": {"name": "PBE", "program": "VASP 6.6.1", "in_general": "The crystal is relaxed with density functional theory in VASP, a plane-wave PAW code, using PBE, a GGA functional, with spin. DFT starts from a learned potential's guess (PET-MAD or PET-OMat) where that lies near the starting structure, and from the starting structure too where the guess goes far. A few collinear magnetic orders are tried wherever a moment survives, and the relaxation keeps the starting symmetry unless such an order lowers it. All this is at 0 K, for perfectly ordered crystals, without zero-point energy, spin–orbit coupling, a Hubbard U or long-range dispersion forces. VASP gives the energies, forces and stresses, and our own optimiser moves the atoms and the cell, with the stress corrected for the finite cutoff."}, "values": {"volume_Å3_per_atom": 16.42, "density_g_per_cm3": 5.3, "formation_energy_eV_per_atom": -2.98, "band_gap_eV": 4.75, "least_direct_gap_eV": 4.75, "magnetic_order": "none"}, "structure": {"cell": {"a": 7.552, "b": 5.862, "c": 10.385}, "sites": [["Ba", "4c", 0.0053, 0.25, 0.1952], ["Ba", "4c", 0.3377, 0.25, 0.9198], ["Si", "4c", 0.2741, 0.25, 0.5795], ["O", "4c", 0.1929, 0.25, 0.4301], ["O", "4c", 0.4918, 0.25, 0.5807], ["O", "8d", 0.1961, 0.0185, 0.6502]], "relaxed_in": "PBE", "starting_structure": "a calculated one from the Materials Project", "before_relaxation": {"space_group": "Pnma", "cell": {"a": 7.559, "b": 5.828, "c": 10.284}, "sites": [["Ba", "4c", 0.0081, 0.25, 0.1937], ["Ba", "4c", 0.3398, 0.25, 0.9149], ["Si", "4c", 0.2717, 0.25, 0.5801], ["O", "4c", 0.1927, 0.25, 0.4303], ["O", "4c", 0.4873, 0.25, 0.5839], ["O", "8d", 0.1935, 0.0198, 0.6509]]}}, "notes_on_the_results": {"notes": ["Relaxed Ba₂SiO₄: space group Pnma, 28 atoms in the primitive cell, 16.42 Å³ per atom, 5.30 g/cm³", "Neighbours: Ba1 has 9 O at 2.69 to 3.16 Å. Ba2 has 10 O at 2.61 to 3.29 Å and 1 Si at 3.30 Å [1 more O at 3.71 Å]. Si has 4 O (1 at 1.64, 2 at 1.65 and 1 at 1.67 Å) [SiO₄ tetrahedron]. O1 has 1 Si at 1.67 Å and 5 Ba at 2.69 to 3.10 Å. O2 has 1 Si at 1.64 Å and 4 Ba (1 at 2.61, 1 at 2.87 and 2 at 3.16 Å). O3 has 1 Si at 1.65 Å and 5 Ba at 2.71 to 3.29 Å. The shortest Ba–Ba distance is 3.81 Å.", "Formation energy: −2.980 eV per atom, from bcc Ba (space group Im-3m), Si (space group Fd-3m) and O₂ molecules.", "Magnetism: no moments survive from a start with parallel spins.", "Band gap (PBE): 4.75 eV, direct, at Γ."]}, "run_times": {"this_calculation": ["VASP, PBE single point, 2 runs (28 atoms): 88 s (12 k-points, spin-polarised, light settings) and 88 s (48 k-points) on 32 vCPUs (Intel Xeon).", "The learned potential PET-OMat, finite-difference Hessian to precondition DFT's relaxation (28 atoms): 13 s on 4 vCPUs (Intel Xeon).", "VASP, PBE relaxation (28 atoms, 12 k-points, 3 steps): 2.0 min on 32 vCPUs (Intel Xeon).", "VASP, PBE single point with band energies (28 atoms, 24 k-points, bands at 71 k-points): 3.9 min on 32 vCPUs (Intel Xeon).", "Together these used 4.7 vCPU-hours."]}}